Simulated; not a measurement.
{"formula": "Na2CuP2O7", "space_group": "P2_1/c", "property": "magnetic ground state among collinear orders", "method": {"name": "r²SCAN+U (U = 3 eV on Cu)", "program": "dft", "known_error": "It can choose the wrong order, or give one to a crystal that really has none, and on three antiferromagnets of divalent Cu in our tests, r²SCAN with a U made the strongest coupling 1.3 to 1.9 times the measured one. Its competing phases and elements may have used any of our builds. Put on one zero, their energies agreed within 0.13 meV per atom in nine of ten, but about one magnetic run in fifty ended in another state."}, "notes": ["The moments are spins alone, and a site's is that within a sphere whose radius is about 0.4 of its atom's shortest bond.", "A label such as O2 counts that element's sites, in the structure's order.", "In our tests on ten oxides and oxychlorides of divalent Cu, the gap in r²SCAN with a U missed measured ones by 0.4 eV on average, and was from 1.0 too narrow to 0.4 too wide."], "caution": "Some of these results are doubtful; see the notes after them.", "structure": {"cell": {"a": 5.092, "b": 13.436, "c": 9.953, "beta": 117.87}, "sites": [["Na", "4e", 0.0801, 0.2087, 0.3472], ["Na", "4e", 0.4133, 0.1118, 0.1316], ["Cu", "4e", 0.446, 0.1584, 0.7429], ["P", "4e", 0.0213, 0.5365, 0.7268], ["P", "4e", 0.2286, 0.6802, 0.9564], ["O", "4e", 0.0853, 0.5679, 0.2876], ["O", "4e", 0.0782, 0.2241, 0.5851], ["O", "4e", 0.1742, 0.5646, 0.9079], ["O", "4e", 0.2277, 0.1148, 0.8513], ["O", "4e", 0.2626, 0.5512, 0.6775], ["O", "4e", 0.3555, 0.7261, 0.858], ["O", "4e", 0.4363, 0.6865, 0.1239]], "relaxed_in": "r²SCAN+U (U = 3 eV on Cu)", "starting_structure": "a measured one from the Crystallography Open Database"}, "values": {"magnetic_order": "ferromagnetic", "kind_of_order_is_decided_in_this_method": false, "net_moment_μB_per_formula_unit": 1.0, "magnetisation_T": 0.077, "site_moments_μB": {"Cu": 0.74, "O2": 0.05, "O4": 0.05, "O5": 0.05, "O6": 0.05}, "list_of_orders": [{"order": "spins opposed in all of the Cu–Cu pairs at 5.09 Å, half at 5.55 Å and all at 6.45 Å", "energy_meV_per_magnetic_atom": -0.2}, {"order": "spins opposed in all of the Cu–Cu pairs at 5.09 Å, none at 5.55 Å and none at 6.45 Å", "energy_meV_per_magnetic_atom": -0.2}, {"order": "spins opposed in all of the Cu–Cu pairs at 5.09 Å, none at 5.55 Å and all at 6.45 Å", "energy_meV_per_magnetic_atom": -0.2}, {"order": "spins opposed in all of the Cu–Cu pairs at 5.09 Å, half at 5.55 Å and none at 6.45 Å", "energy_meV_per_magnetic_atom": -0.2}, {"order": "parallel spins", "energy_meV_per_magnetic_atom": 0}]}, "ground_state": {"method": "r²SCAN+U", "program": "dft", "energy_above_hull_meV_per_atom": 0}, "notes_on_the_results": {"notes": ["By their coarse meshes of k-points, the list's energies can be several meV off.", "The lowest orders that were compared lie within 1 meV per magnetic atom of each other, so in this method the crystal would order only below about 10 K, if at all, unless other pairs of spins couple more strongly.", "The magnetic order is undecided, since the lowest states are too close to rank with confidence. One of them has opposed spins and no net moment, and the values are for another.", "No state is clearly lower than this one, of those found from 14 collinear starts. The list's distances and energies, per Cu, are from rougher runs with fewer k-points, on the structure relaxed from parallel spins. With the full k-points, and relaxed only where that promised a gain, the best other state lies 0.2 meV per Cu lower. That is so slight that parallel spins are shown by convention. The gap depends on the order: in r²SCAN+U and on the same k-points, another state, with opposed spins and no net moment, has a gap that is 0.13 eV wider. The list leaves out further states, from −0.2 up.", "The electrons with a U may settle in several states, and this is the lowest that a search found in this cell."]}}